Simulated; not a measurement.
{"formula": "Sc2ZrZn", "space_group": "P4mm", "property": "magnetic ground state among collinear orders", "method": {"name": "r²SCAN", "program": "dft", "known_error": "On metals with no moment on V to Ni or in an f shell in our tests, it told rightly whether a magnet has a net moment or is an antiferromagnet in 4 of 7, gave moments to 7 of 18 that have no magnetic order, and made weak magnets' moments several times too large. Its competing phases and elements may have used any of our builds. Put on one zero, their energies agreed within 0.13 meV per atom in nine of ten, but about one magnetic run in fifty ended in another state."}, "notes": ["The moments are spins alone, and a site's is that within a sphere whose radius is about 0.4 of its atom's shortest bond.", "A label such as Sc1 counts that element's sites, in the structure's order."], "caution": "Some of these results are doubtful; see the notes after them.", "values": {"magnetic_order": "antiferromagnetic", "kind_of_order_is_decided_in_this_method": true, "net_moment_μB_per_formula_unit": 0.0, "site_moments_μB": {"Sc1": [0.28, -0.28], "Sc2": [0.04, -0.04], "Zr": [0.1, -0.1]}, "list_of_orders": [{"order": "the ground state's order (spins opposed in all of the Sc1–Sc1 pairs at 8.11 Å)", "energy_meV_per_magnetic_atom": -5.8}, {"order": "parallel spins", "energy_meV_per_magnetic_atom": -1.9}, {"order": "no moments", "energy_meV_per_magnetic_atom": 0}]}, "structure": {"cell": {"a": 3.27, "c": 8.073}, "sites": [["Sc", "1a", 0, 0, 0], ["Sc", "1b", 0.5, 0.5, 0.2986], ["Zr", "1a", 0, 0, 0.5667], ["Zn", "1b", 0.5, 0.5, 0.7904]], "relaxed_in": "r²SCAN", "starting_structure": "a calculated one from the Alexandria database"}, "ground_state": {"method": "r²SCAN", "program": "dft", "energy_above_hull_meV_per_atom": 85}, "notes_on_the_results": {"notes": ["By their coarse meshes of k-points, the list's energies can be several meV off.", "Spins are parallel out to 7.31 Å, and opposed in all of the Sc1–Sc1 pairs at 8.07 Å and in all at 8.71 Å. The spins form alternating (001) layers, 8.1 Å apart. DFT often gives a metal weak moments that the real one lacks, so this one's may not be real.", "This is the lowest state found from nine collinear starts. The list's distances and energies, per magnetic atom, are from rougher runs with fewer k-points, on the structure relaxed from parallel spins. With the two compared states relaxed and with the full k-points, this state lies 5.5 meV per magnetic atom below parallel spins. The atoms that count as magnetic here are half of the Sc."]}}